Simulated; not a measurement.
{"formula": "CaLaGaO4", "space_group": "Pnma", "property": "Seebeck coefficient against doping and temperature", "of": {"carriers": "holes"}, "method": {"name": "Boltzmann equation at a constant relaxation time, on HSE06's bands with spin–orbit coupling, as our own script fitted them to its levels and r²SCAN's", "program": "The DFT code and BoltzTraP2 26.3.1", "known_error": "In our only tests with gaps over 1 eV in r²SCAN, on three oxides and TiCoSb, whose gaps reach 2.2 eV, it fell short of all 14 measured coefficients, typically by a third. Our checks add no k-points between the lines that a note describes, so a value can occasionally be off by several times what they show, above all where many bands cross near an edge, as in a supercell."}, "notes": ["Each mass is that of one parabolic band with as many holes and the same conductivity or Seebeck coefficient.", "The values without an axis are for grains of all orientations side by side.", "While one sign of carrier conducts, the coefficient depends on how the relaxation time changes with energy, and not on its length. The second set of values has scattering in proportion to the density of states, which in doped crystals missed measurements by more, nearly always falling short, and sometimes had the wrong sign.", "Doping only moves the Fermi level in the static crystal's bands, which is crude at 10²¹ per cm³. Phonon drag and polarons are left out, and whether the crystal can be so doped or so heated isn't calculated.", "The remaining notes are on the crystal's structure and ground state.", "A measured crystal that otherwise matches it is reported with a distortion to a lower symmetry, which the calculated one lacks.", "The gap in r²SCAN is typically 20 to 30% too narrow, by our tests."], "caution": "Some of these results are doubtful; see the notes after them.", "values": {"net_doping_per_cm3": [1e+18, 1e+19, 1e+20, 1e+21], "seebeck_coefficient_microvolt_per_K": {"300 K": [726, 528, 331, 147], "600 K": [801, 603, 405, 209], "900 K": [840, 642, 443, 246]}, "seebeck_coefficient_with_scattering_by_density_of_states_microvolt_per_K": {"300 K": [661, 463, 267, 92], "600 K": [757, 559, 361, 170], "900 K": [807, 608, 410, 215]}, "seebeck_coefficient_by_axis_microvolt_per_K": {"a": {"300 K": [782, 584, 388, 209], "600 K": [852, 653, 455, 257], "900 K": [874, 676, 477, 278]}, "b": {"300 K": [720, 521, 324, 134], "600 K": [779, 580, 382, 183], "900 K": [813, 615, 416, 218]}, "c": {"300 K": [699, 501, 304, 123], "600 K": [804, 606, 408, 219], "900 K": [862, 664, 466, 272]}}, "conductivity_over_relaxation_time_1e18_per_ohm_m_s": {"300 K": [0.0054, 0.054, 0.53, 4.3], "600 K": [0.0031, 0.031, 0.31, 2.8], "900 K": [0.0022, 0.022, 0.21, 2.0]}, "conductivity_over_relaxation_time_by_axis_1e18_per_ohm_m_s": {"a": {"300 K": [0.0026, 0.026, 0.26, 2.5], "600 K": [0.0024, 0.024, 0.23, 2.3], "900 K": [0.002, 0.02, 0.2, 2.0]}, "b": {"300 K": [0.011, 0.11, 1.1, 8.5], "600 K": [0.0056, 0.056, 0.55, 4.8], "900 K": [0.0034, 0.034, 0.34, 3.1]}, "c": {"300 K": [0.0027, 0.027, 0.26, 1.8], "600 K": [0.0014, 0.014, 0.14, 1.2], "900 K": [0.001, 0.01, 0.1, 0.96]}}, "fermi_level_below_the_valence_band_top_eV": {"300 K": [-0.16, -0.1, -0.04, 0.03], "600 K": [-0.39, -0.27, -0.15, -0.02], "900 K": [-0.63, -0.45, -0.27, -0.09]}, "conductivity_mass_in_electron_masses": {"300 K": [5.2, 5.2, 5.3, 6.6], "600 K": [9.1, 9.1, 9.2, 10], "900 K": [13, 13, 13, 14]}, "seebeck_mass_in_electron_masses": {"300 K": [6.1, 6.1, 6.1, 5.9], "600 K": [5.4, 5.4, 5.4, 5.2], "900 K": [4.9, 4.9, 4.9, 4.7]}, "highest_power_factor_over_relaxation_time_1e10_W_per_m_K2_s": {"300 K": 9.7, "600 K": 12, "900 K": 12}, "doping_at_that_power_factor_per_cm3": {"300 K": 7e+20, "600 K": 1e+21, "900 K": 1e+21}, "seebeck_coefficient_at_that_power_factor_microvolt_per_K": {"300 K": 179, "600 K": 209, "900 K": 246}, "gap_of_these_bands_eV": 5.14}, "structure": {"cell": {"a": 11.805, "b": 6.864, "c": 5.343}, "sites": [["Ca", "4a", 0, 0, 0], ["La", "4c", 0.2201, 0.25, 0.4874], ["Ga", "4c", 0.4107, 0.25, 0.9315], ["O", "4c", 0.0521, 0.25, 0.7263], ["O", "4c", 0.4098, 0.25, 0.271], ["O", "8d", 0.1611, 0.54, 0.2704]], "relaxed_in": "r²SCAN", "starting_structure": "a measured one from the Crystallography Open Database"}, "ground_state": {"method": "r²SCAN", "program": "dft", "energy_above_hull_meV_per_atom": 0, "magnetic_order": "none"}, "notes_on_the_results": {"notes": ["The holes are so heavy that they may hop rather than move in bands, which the calculation assumes.", "The bands are r²SCAN's, corrected by a fit to HSE06's own levels at 36 k-points. Near the edges the fit misses a point that is left out of it by about 2 meV, on average.", "The bands have a gap of 5.14 eV, against a gap of 4.07 eV in r²SCAN with spin–orbit coupling. HSE06 places f bands only roughly, so these results would be unreliable if the narrow f bands of La lay near a band edge, which this calculation doesn't tell.", "Within 0.3 eV of their top, the valence bands have maxima at the zone-boundary point k = (0.5, 0, 0.5) (one valley, shared by 2 bands), at Γ (one valley, 0.01 eV lower), at the zone-boundary point k = (0.5, 0.5, 0.5) (one valley, 0.07 eV lower), at the zone-boundary point k = (0.5, 0.5, 0.5) (one valley, shared by 2 bands, 0.13 eV lower) and further off at other points. Here k is in the reciprocal axes of the conventional cell. Valleys with a barrier of under 15 meV between them count as one. Where two bands cross, the interpolation can make the crossing look like a valley.", "The sums count the calculated bands' states within 1.2 eV of the band edges, with BoltzTraP2's limit on the Fermi function's argument (fd._FD_XMAX) set to 60. For the second set, our script finds the mean squared velocity at each energy in bins of 0.005 meV, on up to eight randomly shifted k-meshes.", "BoltzTraP2 interpolated the bands from 216 k-points that symmetry leaves distinct, and misses further points near the edges by about 1 meV. The crystal's lattice planes lie up to 11.8 Å apart, so each k-point near a band edge was put on a line of 12 across the zone, at right angles to those planes. As a check, the sums were repeated with lines of half as many, and with a Fourier series that is smoother from one line to the next, each time with other random shifts. That changes the given tables of Seebeck coefficients and conductivities by 3% or less, with a coefficient's size taken as at least 86 μV/K and at most 500.", "The highest power factor is sought among the dopings of 10¹⁷ to 10²¹ per cm³ that give the coefficient the carriers' own sign, and leave the Fermi level within 0.5 eV of the gap. At 600 and 900 K it is still rising at one of those limits.", "The remaining notes are on the crystal's structure and ground state.", "The crystal's relaxation began in space group Pna2_1 with 28 atoms in the primitive cell, and ended within 0.03 Å of the higher symmetry of space group Pnma.", "Learned potentials relaxed some other structures of this formula and put them higher, and DFT didn't calculate them, so one may still be lower."]}, "run_times": {"this_property": ["r²SCAN+SOC single point with band energies, 5 runs (28 atoms, 24 k-points): from 39 s (bands at 6 k-points) to 81 s (bands at 42 k-points) on 16 vCPUs (AMD EPYC), summing to 5.3 min.", "Gaussian-process model of a hybrid's correction to the bands, 3 runs: 1 to 2 s each on 4 vCPUs (AMD EPYC), summing to 4 s.", "HSE06+SOC single point with band energies, 5 runs (28 atoms, 12 k-points, bands at 6 k-points, light settings): 3.2 to 3.9 min each on 32 vCPUs (AMD EPYC), summing to 17 min.", "r²SCAN+SOC single point with band energies, 2 runs (28 atoms, 24 k-points): 1.9 min (bands at 66 k-points) and 3.4 min (bands at 67 k-points) on 16 vCPUs (Intel Xeon).", "BoltzTraP2, band interpolation and Boltzmann transport, 3 runs (28 atoms, 28 bands): from 23 s (216 irreducible k-points) to 27 s (124 irreducible k-points) on 4 vCPUs (Intel Xeon), summing to 75 s.", "BoltzTraP2, band interpolation and search for valleys (28 atoms, 28 bands, 89 irreducible k-points): 2 s on 4 vCPUs (Intel Xeon).", "Together these used 12 vCPU-hours."]}}